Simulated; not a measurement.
{"formula": "Sc6NiRh", "space_group": "I4/mmm", "property": "Bader charges", "method": {"name": "r²SCAN, with Bader's analysis of the density", "program": "our DFT code", "known_error": "In our tests on over 100 crystals, our DFT code's and VASP's mean charges of an element differed by 0.01 e in the median, and by about 0.3 e at most, in perchlorates, where our DFT code's match a calculation with all the electrons."}, "notes": ["Sites are numbered by element in the order of the structure's list, and are given only where an element's atoms differ by 0.05 e or more.", "A Bader charge is not an oxidation state: in a salt it's usually smaller, and in an alloy it also counts how the atoms share the space.", "Our own script averages the atoms' charges, and gives any maximum of the density on a bond between two like atoms of a non-metal or metalloid to those atoms.", "Electrons between the atoms, as in an electride, count as an atom's unless the density has a maximum there.", "The remaining notes are on the crystal's structure and ground state.", "r²SCAN can give a metal moments that are too large, or that the real one lacks, and can choose the wrong order."], "structure": {"cell": {"a": 4.616, "c": 15.544}, "sites": [["Sc", "4e", 0, 0, 0.2496], ["Sc", "8g", 0, 0.5, 0.098], ["Ni", "2a", 0, 0, 0], ["Rh", "2b", 0, 0, 0.5]], "relaxed_in": "r²SCAN", "starting_structure": "a calculated one from the Alexandria database"}, "values": {"mean_charges_e": {"Sc": 0.74, "Ni": -1.91, "Rh": -2.51}, "charges_of_unlike_sites_e": {"Sc1": -0.01, "Sc2": 1.11}, "mean_basin_volumes_Å3": {"Sc": 18.3, "Ni": 25.2, "Rh": 30.4}}, "ground_state": {"method": "r²SCAN", "program": "our DFT code", "energy_above_hull_meV_per_atom": 72, "magnetic_order": "ferromagnetic"}, "run_times": {"this_property": ["Our DFT code, r²SCAN single point with Bader charges (8 atoms, 576 k-points, spin-polarised): 96 s on 4 vCPUs (AMD EPYC)."]}}